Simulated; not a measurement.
{"series": "Sb adatoms on free-standing monolayers", "what_changes": "the monolayer", "about": "These values are gathered from the members' own records, and the series may have further members that aren't given here. A pair of members is compared in the methods that have both. The methods disagree on it if two put it in opposite orders, each by more than any stated margin, and it's otherwise too close to tell if one is within that margin. Signs are counted likewise. A percentage is null where the mean size is within the margin. Agreement between methods doesn't show that they're right.", "quantities": [{"quantity": "barrier for hopping, in the easiest direction, in eV", "methods_and_checks": ["Plane-wave PAW in the DFT code. Sites and paths were searched on a learned potential that was corrected to each member's first method, and were converged in every semilocal one, while any hybrid's values are single points. A barrier for hopping is the highest saddle on the lowest route that was found from the adatom's lowest site to a copy of it, less that site's energy. On flat faces, mostly of metals, r²SCAN+rVV10's barriers have a median error of 26% against 87 measurements, which misses our mark of 20%. Only 9 of them weren't on metals."], "members": [{"member": "graphene", "note": "Its own record lists a doubt.", "r²SCAN+rVV10": 0.0, "rev-vdW-DF2": 0.001, "PBEsol": 0.001}, {"member": "monolayer 1T-HfSe₂", "note": "Its own record lists a doubt.", "r²SCAN+rVV10": 0.233, "rev-vdW-DF2": 0.272, "PBEsol": 0.409, "HSE06": 0.313}, {"member": "monolayer 1T-HfS₂", "note": "Its own record lists a doubt.", "r²SCAN+rVV10": 0.215, "rev-vdW-DF2": 0.194, "PBEsol": 0.359, "HSE06": 0.286}, {"member": "monolayer 1T-PtSe₂", "note": "Its own record lists a doubt.", "r²SCAN+rVV10": 0.747, "rev-vdW-DF2": 0.603, "PBEsol": 0.64, "HSE06": 0.899}, {"member": "monolayer 1T-PtS₂", "note": "Its own record lists a doubt.", "r²SCAN+rVV10": 0.131, "rev-vdW-DF2": 0.025, "PBEsol": 0.089, "HSE06": 0.136}, {"member": "monolayer 1T-SnS₂", "note": "Its own record lists a doubt.", "r²SCAN+rVV10": 0.202, "rev-vdW-DF2": 0.2, "PBEsol": 0.276, "HSE06": 0.139}, {"member": "monolayer 1T-ZrS₂", "note": "Its own record lists a doubt.", "r²SCAN+rVV10": 0.276, "rev-vdW-DF2": 0.34, "PBEsol": 0.401, "HSE06": 0.404}, {"member": "monolayer MoSe₂", "note": "Its own record lists a doubt.", "r²SCAN+rVV10": 0.019, "rev-vdW-DF2": 0.035, "PBEsol": 0.066}, {"member": "monolayer MoS₂", "note": "Its own record lists a doubt.", "rev-vdW-DF2": 0.176, "PBEsol": 0.236}, {"member": "monolayer MoTe₂", "note": "Its own record lists a doubt.", "PBEsol": 0.179}, {"member": "monolayer WSe₂", "note": "Its own record lists a doubt.", "r²SCAN+rVV10": 0.011, "rev-vdW-DF2": 0.02, "PBEsol": 0.038}, {"member": "monolayer WS₂", "note": "Its own record lists a doubt.", "r²SCAN+rVV10": 0.01, "rev-vdW-DF2": 0.018, "PBEsol": 0.032}], "agreement": {"margin": 0.02, "all methods": {"on_each_member's_sign": {"agree": 7, "disagree": 0, "too_close_to_tell": 4}, "on_each_pair's_order": {"agree": 41, "disagree": 0, "too_close_to_tell": 14}}, "rev-vdW-DF2 against PBEsol": {"on_each_member's_sign": {"agree": 8, "disagree": 0, "too_close_to_tell": 3}, "on_each_pair's_order": {"agree": 44, "disagree": 0, "too_close_to_tell": 11}, "mean_difference": -0.0603, "mean_absolute_difference_as_percent_of_the_mean_size": 26.0, "mean_absolute_difference_in_changes_between_members_as_percent_of_their_mean_size": 24.1}, "r²SCAN+rVV10 against PBEsol": {"on_each_member's_sign": {"agree": 6, "disagree": 0, "too_close_to_tell": 4}, "on_each_pair's_order": {"agree": 36, "disagree": 0, "too_close_to_tell": 9}, "mean_difference": -0.0467, "mean_absolute_difference_as_percent_of_the_mean_size": 33.1, "mean_absolute_difference_in_changes_between_members_as_percent_of_their_mean_size": 41.2}, "HSE06 against PBEsol": {"on_each_member's_sign": {"agree": 6, "disagree": 0}, "on_each_pair's_order": {"agree": 13, "disagree": 0, "too_close_to_tell": 2}, "mean_difference": 0.0005, "mean_absolute_difference_as_percent_of_the_mean_size": 28.3, "mean_absolute_difference_in_changes_between_members_as_percent_of_their_mean_size": 77.8}}}, {"quantity": "adsorption energy, in eV", "methods_and_checks": ["Plane-wave PAW in the DFT code. Sites and paths were searched on a learned potential that was corrected to each member's first method, and were converged in every semilocal one, while any hybrid's values are single points. An adsorption energy is from the clean slab and the free atom, and is negative where the atom binds. Against 26 measured adsorption energies of metal atoms, nearly all on metals, r²SCAN+rVV10's median error is 26% (0.53 eV; always guessing the measured median gives 15%), and it binds too strongly in 21. That misses our mark of 10%."], "members": [{"member": "graphene", "note": "Its own record lists a doubt.", "r²SCAN+rVV10": -0.167, "rev-vdW-DF2": -0.181, "PBEsol": -0.041}, {"member": "monolayer 1T-HfSe₂", "note": "Its own record lists a doubt.", "r²SCAN+rVV10": -0.461, "rev-vdW-DF2": -0.834, "PBEsol": -1.172, "HSE06+D3(BJ)": -0.747}, {"member": "monolayer 1T-HfS₂", "note": "Its own record lists a doubt.", "r²SCAN+rVV10": -0.48, "rev-vdW-DF2": -0.783, "PBEsol": -1.015, "HSE06+D3(BJ)": -0.736}, {"member": "monolayer 1T-PtSe₂", "note": "Its own record lists a doubt.", "r²SCAN+rVV10": -1.068, "rev-vdW-DF2": -1.346, "PBEsol": -1.512, "HSE06+D3(BJ)": -1.4}, {"member": "monolayer 1T-PtS₂", "note": "Its own record lists a doubt.", "r²SCAN+rVV10": -0.639, "rev-vdW-DF2": -0.865, "PBEsol": -0.944, "HSE06+D3(BJ)": -0.752}, {"member": "monolayer 1T-SnS₂", "note": "Its own record lists a doubt.", "r²SCAN+rVV10": -0.796, "rev-vdW-DF2": -1.519, "PBEsol": -1.552, "HSE06+D3(BJ)": -0.844}, {"member": "monolayer 1T-ZrS₂", "note": "Its own record lists a doubt.", "r²SCAN+rVV10": -0.804, "rev-vdW-DF2": -1.166, "PBEsol": -1.447, "HSE06+D3(BJ)": -1.072}, {"member": "monolayer MoSe₂", "note": "Its own record lists a doubt.", "r²SCAN+rVV10": -0.286, "rev-vdW-DF2": -0.359, "PBEsol": -0.331, "HSE06+D3(BJ)": -0.517}, {"member": "monolayer MoS₂", "note": "Its own record lists a doubt.", "r²SCAN+rVV10": -0.278, "rev-vdW-DF2": -0.496, "PBEsol": -0.471, "HSE06+D3(BJ)": -0.486}, {"member": "monolayer MoTe₂", "note": "Its own record lists a doubt.", "r²SCAN+rVV10": -0.402, "rev-vdW-DF2": -0.574, "PBEsol": -0.617, "HSE06+D3(BJ)": -0.683}, {"member": "monolayer WSe₂", "note": "Its own record lists a doubt.", "r²SCAN+rVV10": -0.251, "rev-vdW-DF2": -0.303, "PBEsol": -0.24, "HSE06+D3(BJ)": -0.493}, {"member": "monolayer WS₂", "note": "Its own record lists a doubt.", "r²SCAN+rVV10": -0.235, "rev-vdW-DF2": -0.29, "PBEsol": -0.198, "HSE06+D3(BJ)": -0.455}, {"member": "monolayer h-BN", "note": "Its own record lists a doubt.", "r²SCAN+rVV10": -0.166, "rev-vdW-DF2": -0.176, "PBEsol": -0.047, "HSE06+D3(BJ)": -0.245}], "agreement": {"margin": 0.02, "all methods": {"on_each_member's_sign": {"agree": 13, "disagree": 0}, "on_each_pair's_order": {"agree": 69, "disagree": 5, "too_close_to_tell": 4}}, "rev-vdW-DF2 against r²SCAN+rVV10": {"on_each_member's_sign": {"agree": 13, "disagree": 0}, "on_each_pair's_order": {"agree": 72, "disagree": 1, "too_close_to_tell": 5}, "mean_difference": -0.22, "mean_absolute_difference_as_percent_of_the_mean_size": 47.4, "mean_absolute_difference_in_changes_between_members_as_percent_of_their_mean_size": 67.7}, "PBEsol against r²SCAN+rVV10": {"on_each_member's_sign": {"agree": 13, "disagree": 0}, "on_each_pair's_order": {"agree": 70, "disagree": 3, "too_close_to_tell": 5}, "mean_difference": -0.273, "mean_absolute_difference_as_percent_of_the_mean_size": 68.6, "mean_absolute_difference_in_changes_between_members_as_percent_of_their_mean_size": 116.9}, "HSE06+D3(BJ) against r²SCAN+rVV10": {"on_each_member's_sign": {"agree": 12, "disagree": 0}, "on_each_pair's_order": {"agree": 59, "disagree": 0, "too_close_to_tell": 7}, "mean_difference": -0.214, "mean_absolute_difference_as_percent_of_the_mean_size": 43.7, "mean_absolute_difference_in_changes_between_members_as_percent_of_their_mean_size": 30.9}}}]}